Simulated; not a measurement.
{"material": "amorphous Ga₀.₇Sc₀.₃O₁.₂₉N₀.₁₄ on Si", "family": "amorphous insulators on silicon, germanium and other cubic channels", "design": {"channel": "Si", "host": "Ga", "guest": "Sc", "share": 0.3, "nitrogen": 0.1}, "what": "one cell of amorphous Ga₀.₇Sc₀.₃O₁.₂₉N₀.₁₄", "formula": "Ga34Sc15N7O63", "method": "Quenched from the melt with the learned potential PET-MAD, which also gave the vibrations, and relaxed with its cell in r²SCAN (our DFT code). The gap with vibrations is from one snapshot, so its difference from the gap at rest is noisy. A gap is at Γ. It passes over one filled level for every 20 anions, and up to as many empty ones that are spread over fewer than ten atoms. The optical permittivity is from r²SCAN in VASP.", "check_against_measurements": {"summary": "This method failed its check, against internal photoemission from one group on 12 channels and photoemission from seven groups on silicon. Between channels, a change in the insulator's conduction edge over the channel's valence edge was 0.68 eV off (root mean square), where 0.5 was allowed and predicting no change gives 0.70. A change of insulator was 0.69 eV off for electrons, against 0.64, and 0.87 for holes, against 0.92. Without silica, both were about twice as far off as predicting no change. Against internal photoemission, the conduction edges of insulators other than silica lay 0.5 eV too low on silicon, on average, and 0.5 eV too high on germanium. Barriers for holes were 0.7 eV too high on average, and Al₂O₃'s and HfO₂'s on silicon 0.9 to 2.3 eV too high. Nine of the alloy channels weren't compared, SiGe among them. The channel's gap, which the barrier for electrons subtracts, is unchecked, as are the density, the permittivity and the bonds.", "properties": {}}, "caveats": ["By our own rule, a cell is partly crystallised if its cations' strongest Bragg peak is over half a perfect crystal's. Glassy ones have 0.15 to 0.4 of it, and some lie between.", "The hybrid's gaps of these glasses can miss those of real films by about 2 eV either way. Silica's is 9.9 eV against a measured 8.9 (Afanas'ev and Stesmans, 2000)."], "quench_ps": 14.1, "partly_crystallised": false, "density_g_cm3": 4.774, "optical_permittivity_zz": 3.857, "gap_ev": {"r2scan": 3.151, "hse06": 4.212, "dielectric_dependent_pbe0": 5.036, "dielectric_dependent_pbe0_with_vibrations": 4.69}, "cations": {"Ga": {"anions_around": 4.382, "median_bond_angstrom": 1.898}, "Sc": {"anions_around": 6.267, "median_bond_angstrom": 2.136}}, "largest_force_left_ev_angstrom": 0.04, "structure_from_learned_potential": {"lattice_angstrom": [[11.344, 0.0, 0.0], [0.0, 11.344, 0.0], [0.0, 0.0, 11.344]], "sites_fractional": [["O", 0.2008, 0.1551, 0.142], ["Ga", 0.2522, 0.696, 0.266], ["O", 0.2441, 0.1342, 0.4754], ["O", 0.6777, 0.1838, 0.4783], ["Ga", 0.5168, 0.1583, 0.4731], ["O", 0.8474, 0.3027, 0.9056], ["Ga", 0.6852, 0.5139, 0.3278], ["Sc", 0.303, 0.7686, 0.6226], ["O", 0.0326, 0.3716, 0.0883], ["Ga", 0.5198, 0.1606, 0.0933], ["O", 0.5776, 0.5131, 0.6138], ["O", 0.4857, 0.9955, 0.1191], ["N", 0.8072, 0.4029, 0.336], ["Sc", 0.0252, 0.1949, 0.1928], ["O", 0.0397, 0.114, 0.6857], ["O", 0.9204, 0.1627, 0.3594], ["O", 0.7665, 0.475, 0.0844], ["O", 0.8034, 0.4665, 0.7068], ["Ga", 0.9452, 0.4046, 0.6467], ["Ga", 0.3725, 0.3666, 0.0503], ["O", 0.421, 0.2866, 0.4291], ["O", 0.2802, 0.4469, 0.9552], ["O", 0.7125, 0.7875, 0.5249], ["O", 0.4528, 0.1518, 0.6291], ["O", 0.6113, 0.8793, 0.9449], ["Ga", 0.893, 0.0059, 0.3963], ["Sc", 0.3341, 0.2876, 0.5942], ["O", 0.1556, 0.3163, 0.5947], ["Ga", 0.7271, 0.1066, 0.6255], ["Ga", 0.8107, 0.2665, 0.4252], ["O", 0.592, 0.8486, 0.335], ["Ga", 0.9012, 0.917, 0.116], ["O", 0.2487, 0.972, 0.0101], ["Ga", 0.4621, 0.9248, 0.2635], ["Ga", 0.7847, 0.2011, 0.0212], ["O", 0.0844, 0.1737, 0.9178], ["O", 0.4242, 0.6162, 0.8073], ["Ga", 0.514, 0.6443, 0.2131], ["O", 0.0245, 0.0165, 0.1543], ["Sc", 0.7216, 0.6129, 0.6249], ["O", 0.6655, 0.7368, 0.7359], ["O", 0.8413, 0.0081, 0.5497], ["O", 0.1988, 0.6094, 0.1275], ["Sc", 0.7464, 0.7711, 0.3523], ["O", 0.9019, 0.2708, 0.5638], ["Sc", 0.284, 0.1984, 0.2972], ["O", 0.6768, 0.6273, 0.9529], ["Ga", 0.0075, 0.6807, 0.6007], ["N", 0.9911, 0.5223, 0.5419], ["Ga", 0.0846, 0.841, 0.3953], ["Ga", 0.4673, 0.5545, 0.4948], ["O", 0.1215, 0.292, 0.316], ["O", 0.4092, 0.3422, 0.7472], ["O", 0.9422, 0.5645, 0.9299], ["N", 0.1278, 0.8068, 0.2359], ["Ga", 0.6969, 0.0097, 0.9141], ["Ga", 0.6081, 0.4877, 0.0176], ["O", 0.4716, 0.015, 0.4094], ["O", 0.2163, 0.565, 0.3601], ["O", 0.964, 0.759, 0.4622], ["O", 0.0549, 0.9975, 0.4245], ["O", 0.855, 0.2445, 0.1538], ["Ga", 0.8182, 0.6234, 0.0282], ["Sc", 0.3057, 0.6165, 0.9633], ["O", 0.2547, 0.8931, 0.7486], ["N", 0.6335, 0.1575, 0.9716], ["O", 0.6694, 0.2228, 0.7267], ["Sc", 0.9727, 0.0475, 0.8407], ["Sc", 0.1501, 0.4529, 0.2207], ["O", 0.2708, 0.1581, 0.7833], ["Ga", 0.3008, 0.9829, 0.4538], ["Ga", 0.1789, 0.9619, 0.1672], ["Ga", 0.8819, 0.4117, 0.1812], ["N", 0.9776, 0.5495, 0.2428], ["O", 0.8418, 0.9067, 0.2757], ["O", 0.3176, 0.3695, 0.2086], ["Sc", 0.548, 0.8693, 0.515], ["O", 0.4746, 0.5896, 0.0644], ["O", 0.2975, 0.9935, 0.2803], ["Ga", 0.4508, 0.932, 0.9744], ["Ga", 0.7333, 0.3537, 0.7972], ["O", 0.0406, 0.3767, 0.7827], ["Ga", 0.9157, 0.5337, 0.397], ["Sc", 0.7737, 0.8712, 0.6666], ["O", 0.6271, 0.9758, 0.6331], ["O", 0.3807, 0.7926, 0.9433], ["O", 0.1682, 0.6556, 0.6223], ["Sc", 0.5582, 0.724, 0.873], ["O", 0.2315, 0.8325, 0.4657], ["N", 0.5176, 0.5137, 0.3364], ["O", 0.4495, 0.7116, 0.5314], ["O", 0.0393, 0.8964, 0.8827], ["O", 0.8394, 0.0297, 0.0077], ["O", 0.3465, 0.4716, 0.5629], ["O", 0.3883, 0.9292, 0.5893], ["O", 0.7993, 0.0153, 0.7833], ["Ga", 0.9926, 0.7282, 0.8842], ["Ga", 0.4827, 0.4812, 0.7474], ["Ga", 0.038, 0.6836, 0.157], ["Ga", 0.9826, 0.4047, 0.9329], ["O", 0.68, 0.651, 0.2262], ["O", 0.5951, 0.4132, 0.8657], ["O", 0.7668, 0.6023, 0.4419], ["O", 0.4807, 0.1984, 0.2443], ["N", 0.9198, 0.7573, 0.0543], ["O", 0.5321, 0.368, 0.1053], ["O", 0.3873, 0.2112, 0.9916], ["Ga", 0.2349, 0.1384, 0.9747], ["Ga", 0.4712, 0.3619, 0.2789], ["O", 0.9204, 0.738, 0.7264], ["O", 0.4009, 0.7593, 0.2423], ["Ga", 0.3537, 0.0253, 0.7179], ["Sc", 0.5035, 0.2072, 0.8126], ["Ga", 0.126, 0.2352, 0.7571], ["Ga", 0.2065, 0.8571, 0.8953], ["Sc", 0.0594, 0.1658, 0.512], ["Sc", 0.1795, 0.5048, 0.5246], ["O", 0.4575, 0.0321, 0.8451], ["O", 0.1562, 0.7013, 0.9021]]}, "structure_after_r2scan": {"lattice_angstrom": [[11.453, -0.042, 0.011], [-0.042, 11.385, 0.206], [0.011, 0.206, 11.076]], "sites_fractional": [["O", 0.2028, 0.1534, 0.1413], ["Ga", 0.2539, 0.6919, 0.2651], ["O", 0.25, 0.1298, 0.4806], ["O", 0.6785, 0.1805, 0.4772], ["Ga", 0.519, 0.1559, 0.4726], ["O", 0.8427, 0.3067, 0.9062], ["Ga", 0.6878, 0.5155, 0.3206], ["Sc", 0.3095, 0.7605, 0.6373], ["O", 0.0336, 0.3693, 0.0899], ["Ga", 0.5157, 0.1548, 0.094], ["O", 0.5775, 0.5165, 0.609], ["O", 0.4822, 0.992, 0.1193], ["N", 0.8073, 0.404, 0.3393], ["Sc", 0.0273, 0.1919, 0.1903], ["O", 0.04, 0.1181, 0.6842], ["O", 0.9222, 0.1621, 0.3614], ["O", 0.7616, 0.4738, 0.0922], ["O", 0.8019, 0.4692, 0.7026], ["Ga", 0.9402, 0.4052, 0.6458], ["Ga", 0.3724, 0.3651, 0.0439], ["O", 0.4274, 0.289, 0.4311], ["O", 0.2834, 0.4519, 0.9487], ["O", 0.7192, 0.7894, 0.5235], ["O", 0.4524, 0.1492, 0.6316], ["O", 0.6097, 0.8753, 0.9472], ["Ga", 0.8983, 0.0029, 0.3994], ["Sc", 0.3373, 0.286, 0.595], ["O", 0.1615, 0.3181, 0.5937], ["Ga", 0.7287, 0.104, 0.6298], ["Ga", 0.812, 0.2631, 0.4256], ["O", 0.5878, 0.8443, 0.3347], ["Ga", 0.9045, 0.9168, 0.1162], ["O", 0.2463, 0.9706, 0.0091], ["Ga", 0.4575, 0.9195, 0.2674], ["Ga", 0.7823, 0.1996, 0.0247], ["O", 0.0817, 0.1736, 0.9205], ["O", 0.4155, 0.624, 0.7919], ["Ga", 0.517, 0.648, 0.2027], ["O", 0.0273, 0.0146, 0.1524], ["Sc", 0.7188, 0.6171, 0.6231], ["O", 0.6538, 0.7392, 0.7301], ["O", 0.8435, 0.0065, 0.5536], ["O", 0.2005, 0.6079, 0.1265], ["Sc", 0.7438, 0.7739, 0.3472], ["O", 0.9048, 0.272, 0.5639], ["Sc", 0.286, 0.194, 0.2962], ["O", 0.685, 0.6265, 0.9436], ["Ga", 0.0102, 0.68, 0.6042], ["N", 0.9946, 0.5247, 0.5425], ["Ga", 0.0924, 0.8434, 0.4002], ["Ga", 0.4679, 0.5581, 0.4868], ["O", 0.1229, 0.2827, 0.3204], ["O", 0.4112, 0.3394, 0.7491], ["O", 0.9403, 0.5654, 0.9381], ["N", 0.1316, 0.8032, 0.2381], ["Ga", 0.6949, 0.0083, 0.9197], ["Ga", 0.6107, 0.489, 0.0114], ["O", 0.4736, 0.0128, 0.4124], ["O", 0.2177, 0.5588, 0.3629], ["O", 0.9684, 0.7641, 0.465], ["O", 0.0598, 0.0003, 0.4196], ["O", 0.8563, 0.243, 0.1561], ["Ga", 0.8145, 0.6256, 0.0381], ["Sc", 0.3017, 0.6211, 0.9585], ["O", 0.2453, 0.9003, 0.7438], ["N", 0.6332, 0.1548, 0.9755], ["O", 0.6699, 0.2241, 0.7254], ["Sc", 0.9688, 0.0527, 0.841], ["Sc", 0.1512, 0.4496, 0.2218], ["O", 0.2668, 0.1571, 0.7852], ["Ga", 0.3067, 0.9789, 0.4628], ["Ga", 0.1798, 0.9602, 0.1693], ["Ga", 0.8828, 0.4085, 0.1826], ["N", 0.9791, 0.5458, 0.2409], ["O", 0.8416, 0.9104, 0.2766], ["O", 0.3165, 0.3684, 0.2066], ["Sc", 0.5518, 0.8652, 0.5209], ["O", 0.4817, 0.6001, 0.0481], ["O", 0.2985, 0.9892, 0.2834], ["Ga", 0.4504, 0.9264, 0.9751], ["Ga", 0.7278, 0.3563, 0.7944], ["O", 0.0391, 0.3786, 0.7817], ["Ga", 0.9146, 0.5327, 0.3976], ["Sc", 0.7749, 0.8695, 0.6709], ["O", 0.6296, 0.9743, 0.6349], ["O", 0.379, 0.7919, 0.9373], ["O", 0.1692, 0.6533, 0.6322], ["Sc", 0.5538, 0.7208, 0.8762], ["O", 0.2341, 0.8326, 0.4767], ["N", 0.5203, 0.5162, 0.3281], ["O", 0.4464, 0.7117, 0.5252], ["O", 0.0308, 0.8995, 0.8832], ["O", 0.8376, 0.0323, 0.0108], ["O", 0.3514, 0.4745, 0.5686], ["O", 0.3979, 0.9202, 0.6007], ["O", 0.7967, 0.0167, 0.7851], ["Ga", 0.9882, 0.7284, 0.887], ["Ga", 0.4706, 0.4855, 0.7371], ["Ga", 0.0394, 0.6835, 0.1593], ["Ga", 0.9778, 0.407, 0.9324], ["O", 0.6828, 0.6569, 0.2145], ["O", 0.5919, 0.4167, 0.8608], ["O", 0.7672, 0.6047, 0.436], ["O", 0.4759, 0.1976, 0.2447], ["N", 0.9185, 0.7579, 0.0584], ["O", 0.5279, 0.3739, 0.1035], ["O", 0.3878, 0.2117, 0.9906], ["Ga", 0.2358, 0.1374, 0.9692], ["Ga", 0.4703, 0.3641, 0.2758], ["O", 0.9175, 0.7364, 0.7281], ["O", 0.4004, 0.7562, 0.2351], ["Ga", 0.3537, 0.0255, 0.7191], ["Sc", 0.5073, 0.2067, 0.8136], ["Ga", 0.1241, 0.2378, 0.7558], ["Ga", 0.1944, 0.8645, 0.8932], ["Sc", 0.0644, 0.1696, 0.5041], ["Sc", 0.1812, 0.505, 0.5355], ["O", 0.4559, 0.0338, 0.8481], ["O", 0.1514, 0.7072, 0.9028]]}, "run_times": ["r²SCAN and HSE06 on the channel's crystal in our DFT code (8 atoms): 26 s on 16 vCPUs (Intel Xeon).", "melt, quench and vibrations of the glass with PET-MAD, 6 runs (119 atoms): 2,604 to 2,888 s each on 4 vCPUs (AMD EPYC).", "r²SCAN relaxation of the glass in our DFT code, 6 runs (119 atoms): 227 to 955 s each on 16 vCPUs (AMD EPYC, Intel Xeon).", "levels of the glass in our DFT code, once with HSE06 and twice with dielectric-dependent PBE0, 6 runs (119 atoms): 336 to 1,006 s each on 16 vCPUs (AMD EPYC, Intel Xeon).", "melt and quench of the insulator on the channel with PET-MAD, 10 runs (232 atoms): 1,165 to 1,618 s each on 16 vCPUs (AMD EPYC).", "r²SCAN relaxation of the stack in our DFT code, 10 runs (232 atoms): 124 to 445 s each on 16 vCPUs (AMD EPYC, Intel Xeon)."]}